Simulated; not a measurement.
{"formula": "MgHg2S3", "space_group": "Imm2", "property": "point defect", "of": {"defect": "S on Hg's site"}, "method": {"name": "r²SCAN+rVV10 supercell at one k-point, searched from several starting structures in PBEsol, corrected for its size, and set against HSE06's band edges", "program": "VASP 6.6.1, with our DFT code for the band edges and the permittivity, and pydefect 0.10.1 for the correction"}, "notes": ["Charges from +4 to 0 were calculated, in a supercell of 48 atoms whose images lie 10.1 Å apart. There, at one mean-value k-point, away from Γ, VASP relaxed 17 defect structures with PBEsol, and then, with r²SCAN+rVV10, the best at each charge that the defect held. A relaxation stops, often at its first step in the second functional, once it is predicted to gain under 4 meV more in the first or 8 meV in the second, and that gain is counted. One that runs out of steps may have up to 50 meV left. The size correction (after Kumagai and Oba) uses a static permittivity of 13.0 to 15.6 by axis.", "The remaining notes are on the crystal's structure and ground state.", "Without spin–orbit coupling, a narrow gap in r²SCAN+rVV10 of a compound of Sb, Te, Hg or Tl can be too wide as well as too narrow."], "caution": "Some of these results are doubtful; see the notes after them.", "structure": {"cell": {"a": 4.125, "b": 12.313, "c": 5.781}, "sites": [["Mg", "2a", 0, 0, 0], ["Hg", "4d", 0, 0.3348, 0.0057], ["S", "2b", 0, 0.5, 0.2739], ["S", "4d", 0, 0.161, 0.2455]], "relaxed_in": "r²SCAN+rVV10", "starting_structure": "a calculated one from the Alexandria database"}, "values": {"host_band_gap_eV": 1.54, "stable_charges": [2, 1, 0], "further_charges_may_be_stable": true, "transition_levels": [{"charges": "+2/+1", "above_valence_band_eV": 0.31, "below_conduction_band_eV": 1.23}, {"charges": "+1/0", "above_valence_band_eV": 0.75, "below_conduction_band_eV": 0.79}], "formation_energy_with_fermi_level_at_valence_band_top_eV": {"+4": 1.23, "+2": 0.83, "+1": 1.14, "0": 1.89}, "formation_energy_with_fermi_level_in_mid_gap_eV": 1.89, "growth_for_these_energies": {"favours_the_defect": "most", "chemical_potentials_from_elements_at_0_K_eV": {"S": -0.01, "Hg": -0.47}, "in_equilibrium_with": ["the phases into which the crystal would decompose, in its place", "solid HgS from the Materials Project", "solid MgS from the Materials Project", "solid MgS₂ (structure by analogy)"]}, "opposite_growth": {"chemical_potentials_from_elements_at_0_K_eV": {"S": -0.48, "Hg": 0.0}, "in_equilibrium_with": ["the phases into which the crystal would decompose, in its place", "elemental Hg", "solid HgS from the Materials Project"], "adds_to_formation_energy_eV": 0.94}, "unpaired_electrons": {"+2": 0, "+1": 1, "0": 0}, "capture_of_a_carrier": {"charge_before": 1, "captures": "electron", "zero_phonon_line_eV": 0.79, "relaxation_energy_eV": 0.54, "mean_phonon_energy_meV": 24, "huang_rhys_factor": null, "classical_barrier_to_nonradiative_capture_eV": 0.03, "emission_peak_if_radiative_eV": null, "emission_width_at_300_K_eV": null}}, "ground_state": {"method": "r²SCAN+rVV10", "program": "our DFT code", "energy_above_hull_meV_per_atom": 54, "magnetic_order": "none"}, "notes_on_the_results": {"notes": ["Aligned by the mean electrostatic potential, HSE06's valence-band top lies 0.36 eV below r²SCAN+rVV10's, and its conduction-band bottom 0.25 eV above r²SCAN+rVV10's, whose gap is 0.93 eV with the supercell's settings. These values leave out spin–orbit coupling, which narrows the ground state's gap by 0.02 eV. Unless it is said below, a deep level stays put while those edges move, so its depth changes by that edge's shift.", "At a charge of +2, it has 3 S at 2.00 to 2.71 Å, where Hg had 4 S at 2.55 Å (of which 1 S is now 2.83 Å away), and lies 0.3 Å off the site. At a charge of +1, with one unpaired electron and 40% of the atoms' spin on one S, it has 2 S at 2.02 to 2.06 Å, where Hg had 4 S at 2.55 Å (of which 2 S are now 2.98 to 3.03 Å away), and lies 0.6 Å off the site. At a charge of 0, it has 2 S at 2.09 to 2.14 Å, where Hg had 4 S at 2.55 Å (of which 2 S are now 2.95 to 3.28 Å away), and lies 0.9 Å off the site.", "At a charge of +4 it or the atoms near it can rearrange, but the best such structure that was found misses being stable by 0.41 eV where it comes nearest: it has 4 S at 2.02 to 2.10 Å, where Hg had 4 S at 2.55 Å, and 5 Hg atoms have moved 0.5 to 0.7 Å away from the defect's site.", "These energies put the crystal 54 meV per atom above its competing phases of other formulas, so it is taken as level with them, which narrows the chemical potentials' range or fixes them.", "At a charge of +1 the defect can capture an electron from the conduction-band bottom, which frees 0.79 eV. The atoms then move, by 9.9 amu^½ Å in mass-weighted distance, and give 0.54 eV to phonons, so the emission peaks at 0.25 eV. Of that relaxation, 0.15 eV is the correction for the cell's size, mostly for the ions' polarisation beyond it. The motion and its forces are only those within the cell. By the forces that set off that motion, the phonons' mean energy is 24 meV, and so the Huang–Rhys factor is 23. That makes the band 0.27 eV wide at half its height in the cold, and 0.41 eV at 300 K. The two states' parabolas cross 0.03 eV up, which is the classical barrier to capture without light. Any error in HSE06's gap passes into these energies. Stiff modes rule the phonons' mean energy, and far softer ones the atoms' motion, so that Huang–Rhys factor can't be trusted. By these energies so much of what the capture frees goes to phonons that it would hardly give light, so its peak and width are only for information. In our tests in GaN, this method's emission peaks were 0.15 to 0.9 eV too low.", "No run was made at a negative charge, since the search stops where PBEsol shows no level of the defect's own for more electrons, so such a state isn't ruled out.", "These numbers aren't settled, and are only for information. With the Fermi level at the valence-band top, the formation energy came out at 1.33 eV at a charge of +3.", "No growth is in equilibrium with so unstable a crystal. Its own atoms' chemical potentials are on average 0.05 eV higher than those that are used, and one element's may be many times that, which would shift the formation energies, but not the levels.", "The size correction reaches 1.9 eV, so the energy at a charge of +4 is less sure. The level (+2/+1) lies inside r²SCAN's own valence band, and would leave the gap if it moved with that edge to HSE06's. Only the nearest neighbours are listed, so longer bonds may be left out.", "Another form of this crystal is 1 meV per atom lower, so this one may be unstable to a distortion that this supercell can't hold."], "on_the_method": {"known_error": "This sort of defect wasn't checked systematically, but donors' levels deeper than 0.1 eV were 0.4 eV from measured ones on average, and anion vacancies' 0.6 eV; formation energies were 0.5 eV off for Schottky and Frenkel pairs, nearly all in halides, and a like calculation of neutral oxygen vacancies was 0.8 eV off."}}, "run_times": {"this_property": ["Our DFT code, r²SCAN single point, 2 runs (6 atoms): 4 s (64 k-points) and 12 s (243 k-points) on 4 vCPUs (Intel Xeon 6975P-C).", "Our DFT code, r²SCAN single point with band energies (6 atoms, 144 k-points, bands at 162 k-points): 7 s on 16 vCPUs (AMD EPYC).", "Our DFT code, r²SCAN single point with band energies (6 atoms, 144 k-points, bands at 4 k-points): 7 s on 4 vCPUs (Intel Xeon Platinum 8488C).", "Our DFT code, HSE06 single point (6 atoms, 135 k-points): 48 s on 16 vCPUs (AMD EPYC).", "Our DFT code, r²SCAN single point with band energies (6 atoms, 135 k-points, bands at 4 k-points): 10 s on 4 vCPUs (AMD EPYC).", "Our DFT code, r²SCAN DFPT Γ-point phonons, permittivity and Born charges with their ground state (6 atoms, 144 k-points, 972-point k-mesh for the density and further k-points of its own for the field's response): 58 s on 16 vCPUs (AMD EPYC).", "pydefect, finite-size charge corrections, 18 runs: 2 to 4 s each on 4 vCPUs (AMD EPYC), summing to 53 s.", "Its runs, timed or not, include those on the perfect crystal, and any on an element, but not those behind its hull of competing phases."]}}